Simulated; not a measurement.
{"formula": "AgZr4S8", "space_group": "R-3m", "property": "electric field gradients and quadrupole couplings", "method": {"name": "r²SCAN", "program": "dft", "known_error": "In our tests on 74 crystals, 83 quadrupole couplings of various elements lay typically 10% from the measured ones, and within 25% four times in five, though small ones can be far off."}, "notes": ["The gradients are for atoms at rest. Vzz is the tensor's principal value of largest size. A coupling is the size of eQVzz/h, for the isotope's tabulated quadrupole moment Q (Stone, IAEA, INDC(NDS)-0833, 2021). A site's number counts its element's sites in the structure's order."], "caution": "Some of these results are doubtful; see the notes after them.", "structure": {"cell": {"a": 7.343, "c": 19.442}, "sites": [["Ag", "3a", 0, 0, 0], ["Zr", "3b", 0, 0, 0.5], ["Zr", "9d", 0.5, 0, 0.5], ["S", "6c", 0, 0, 0.2416], ["S", "18h", 0.166, 0.834, 0.576]], "relaxed_in": "r²SCAN", "starting_structure": "a calculated one from the Alexandria database"}, "values": {"sites": {"Ag": {"Vzz_1e21_V_per_m2": -1.87, "asymmetry": 0.0}, "Zr1": {"Vzz_1e21_V_per_m2": -1.3, "asymmetry": 0.0, "isotope": "91Zr", "quadrupole_coupling_size_MHz": 5.55, "highest_NQR_line_MHz": 1.66}, "Zr2": {"Vzz_1e21_V_per_m2": -1.83, "asymmetry": 0.54, "isotope": "91Zr", "quadrupole_coupling_size_MHz": 7.77, "highest_NQR_line_MHz": 2.22}, "S1": {"Vzz_1e21_V_per_m2": -0.41, "asymmetry": 0.0, "Vzz_axis": "along c", "isotope": "33S", "quadrupole_coupling_size_MHz": 0.686, "highest_NQR_line_MHz": 0.343}, "S2": {"Vzz_1e21_V_per_m2": 2.26, "asymmetry": 0.27, "Vzz_axis": "along its bonds to Ag and Zr", "isotope": "33S", "quadrupole_coupling_size_MHz": 3.79, "highest_NQR_line_MHz": 1.92}}}, "ground_state": {"method": "r²SCAN", "program": "dft", "energy_above_hull_meV_per_atom": 55, "magnetic_order": "none"}, "notes_on_the_results": {"notes": ["By Löwdin's projections, S1's p orbital along the axis of Vzz holds 1.57 electrons, and the two across it 1.54 each on average; S2's p orbital along the axis of Vzz holds 1.56 electrons, and the two across it 1.57 each on average. These counts move charge from anions to cations, so they compare only between sites with like neighbours, and to about 0.03 electron. In our tests an imbalance of under 0.2 electron followed the gradient poorly.", "At Ag, Zr1 and Zr2, a coarser mesh of k-points may change the gradient by up to a quarter, or by 0.04 × 10²¹ V/m² where it is small.", "The remaining notes are on the crystal's structure and ground state.", "Another structure of this formula, one built by analogy with a form of CuZr₄S₈, in space group F-43m, lies 36 meV per atom below the crystal.", "The ground state's Fermi level lies about 0.4 eV above a gap of about 1.1 eV, with 1 electron between them for every 13 atoms."]}, "run_times": {"this_property": ["r²SCAN single point with electric field gradients (13 atoms, 9×9×9 k-mesh): 7 s on 16 vCPUs (AMD EPYC).", "r²SCAN single point with electric field gradients (13 atoms, 7×7×7 k-mesh): 11 s on 4 vCPUs (AMD EPYC).", "r²SCAN single point (13 atoms, 7×7×7 k-mesh): 33 s on 4 vCPUs (Intel Xeon).", "Together these used 4.8 vCPU-minutes."]}}